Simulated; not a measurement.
{"material": "amorphous La₀.₈Zr₀.₂O₁.₆ on Si₃Ge", "family": "amorphous insulators on silicon, germanium and other cubic channels", "design": {"channel": "Si3Ge", "host": "La", "guest": "Zr", "share": 0.2, "nitrogen": 0}, "what": "one periodic stack of amorphous La₀.₈Zr₀.₂O₁.₆ and Si₃Ge(001), with two interfaces", "formula": "La32Zr8Ge24O80Si64", "method": "A stack is periodic, with two abrupt interfaces on Si₃Ge(001), and has no native oxide, interlayer, hydrogen or fixed charge. The insulator has just enough extra anions to take the electrons of the faces' cut bonds. The channel is an unstrained, ordered cell of eight atoms, and not a random alloy. The insulator was melted and quenched between the faces by the learned potential PET-MAD, with every mass set to 25 u, under restraints that keep the channel whole, its back bonds free of anions, the anions apart and the film unpolarised. Then r²SCAN relaxed it for up to about eight steps at one k-point, with the channel's inner planes held, and lined up the two sides by the potentials at their atoms. The insulator's edges are medians over 6 cells of the glass alone, which PET-MAD quenched and r²SCAN relaxed. They are from PBE0 with 1/ε∞ of exact exchange, in one snapshot of PET-MAD's zero-point and 300 K vibrations. The channel's edges are HSE06's at r²SCAN's lattice, with the valence edge raised as spin–orbit coupling raises r²SCAN's. The code is our DFT code, but for the channel's lattice and spin–orbit shift and the glass's ε∞, which are VASP's.", "check_against_measurements": {"summary": "This method failed its check, against internal photoemission from one group on 12 channels and photoemission from seven groups on silicon. Between channels, a change in the insulator's conduction edge over the channel's valence edge was 0.68 eV off (root mean square), where 0.5 was allowed and predicting no change gives 0.70. A change of insulator was 0.69 eV off for electrons, against 0.64, and 0.87 for holes, against 0.92. Without silica, both were about twice as far off as predicting no change. Against internal photoemission, the conduction edges of insulators other than silica lay 0.5 eV too low on silicon, on average, and 0.5 eV too high on germanium. Barriers for holes were 0.7 eV too high on average, and Al₂O₃'s and HfO₂'s on silicon 0.9 to 2.3 eV too high. Nine of the alloy channels weren't compared, SiGe among them. The channel's gap, which the barrier for electrons subtracts, is unchecked, as are the density, the permittivity and the bonds.", "properties": {}}, "caveats": ["The potential feels no long-range field, and it sets where the ions near the interface end up, and so the interface's dipole. Melting eight pairs again in r²SCAN moved their mean barriers by up to 0.7 eV, and the standard errors leave that out.", "A stack has a gap if r²SCAN gives it over 0.3 eV at its one k-point. The others are averaged in, and the mean is unsound if they are the majority.", "By our own rule, a cell is partly crystallised if its cations' strongest Bragg peak is over half a perfect crystal's. Glassy ones have 0.15 to 0.4 of it, and some lie between.", "The hybrid's gaps of these glasses can miss those of real films by about 2 eV either way. Silica's is 9.9 eV against a measured 8.9 (Afanas'ev and Stesmans, 2000)."], "against_photoemission": "This very pair wasn't compared. In the check's AlLaO₃ on Si, the insulator's conduction edge over the channel's valence edge is within 0.1 eV of one group's measured value, and the barrier for holes is 0.36 eV above what follows from that group's gap of the insulator. In the check's LaLuO₃ on Si, the insulator's conduction edge over the channel's valence edge is 0.12 eV below one group's measured value, and the barrier for holes is 0.21 eV above what follows from that group's gap of the insulator. In the check's LaScO₃ on Si, the insulator's conduction edge over the channel's valence edge is 0.18 eV below one group's measured value, and the barrier for holes is within 0.1 eV of what follows from that group's gap of the insulator. This design may miss by another amount.", "this_stack": {"electron_barrier_ev": 1.809, "hole_barrier_ev": 2.751, "r2scan_gap_at_one_k_point_ev": 1.114}, "mean_of_all_stacks": {"electron_barrier_ev": 2.069, "hole_barrier_ev": 2.49, "percent_with_a_gap": 100.0}, "partly_crystallised": false, "strongest_bragg_peak_of_the_cations": 0.375, "mean_atom_of_the_channel_faces": {"bonds_to_insulator_anions": 2.062, "bonds_to_insulator_cations": 0.0, "bonds_along_the_face": 0.0, "share_with_under_four_bonds": 0.0}, "largest_force_left_ev_angstrom": 0.153, "quench_ps": 13.8, "structure_from_learned_potential": {"lattice_angstrom": [[10.99, 0.0, 0.0], [0.0, 10.99, 0.0], [0.0, 0.0, 31.67]], "sites_fractional": [["Si", 0.9755, 0.9649, 0.4316], ["Si", 0.2714, 0.2604, 0.4367], ["Si", 0.0099, 0.532, 0.4401], ["Si", 0.2341, 0.7206, 0.442], ["Si", 0.5133, 0.0199, 0.4347], ["Si", 0.745, 0.202, 0.4381], ["Si", 0.4846, 0.4581, 0.4385], ["Si", 0.7622, 0.7681, 0.4324], ["Ge", 0.1164, 0.3728, 0.3983], ["Si", 0.3784, 0.1292, 0.3909], ["Ge", 0.1294, 0.8594, 0.3939], ["Si", 0.3785, 0.6146, 0.3971], ["Ge", 0.6317, 0.3573, 0.3957], ["Si", 0.8777, 0.1121, 0.3894], ["Ge", 0.6162, 0.8727, 0.3913], ["Si", 0.8776, 0.6294, 0.3914], ["Si", 0.9995, 0.2491, 0.3494], ["Ge", 0.2494, 0.9982, 0.349], ["Si", 0.0, 0.7486, 0.3466], ["Ge", 0.2472, 0.497, 0.3502], ["Si", 0.5026, 0.2487, 0.347], ["Ge", 0.7453, 0.9965, 0.3458], ["Si", 0.4932, 0.7426, 0.3492], ["Ge", 0.7502, 0.4973, 0.3496], ["Si", 0.1236, 0.1264, 0.3036], ["Si", 0.3764, 0.3736, 0.3036], ["Si", 0.1236, 0.6264, 0.3036], ["Si", 0.3764, 0.8736, 0.3036], ["Si", 0.6236, 0.1264, 0.3036], ["Si", 0.8764, 0.3736, 0.3036], ["Si", 0.6236, 0.6264, 0.3036], ["Si", 0.8764, 0.8736, 0.3036], ["Si", 0.9986, 0.0014, 0.2612], ["Si", 0.2514, 0.2486, 0.2612], ["Si", 0.9986, 0.5014, 0.2612], ["Si", 0.2514, 0.7486, 0.2612], ["Si", 0.4986, 0.0014, 0.2612], ["Si", 0.7514, 0.2486, 0.2612], ["Si", 0.4986, 0.5014, 0.2612], ["Si", 0.7514, 0.7486, 0.2612], ["Ge", 0.1236, 0.3736, 0.2178], ["Si", 0.3764, 0.1264, 0.2178], ["Ge", 0.1236, 0.8736, 0.2178], ["Si", 0.3764, 0.6264, 0.2178], ["Ge", 0.6236, 0.3736, 0.2178], ["Si", 0.8764, 0.1264, 0.2178], ["Ge", 0.6236, 0.8736, 0.2178], ["Si", 0.8764, 0.6264, 0.2178], ["Si", 0.9986, 0.2486, 0.1735], ["Ge", 0.2514, 0.0014, 0.1735], ["Si", 0.9986, 0.7486, 0.1735], ["Ge", 0.2514, 0.5014, 0.1735], ["Si", 0.4986, 0.2486, 0.1735], ["Ge", 0.7514, 0.0014, 0.1735], ["Si", 0.4986, 0.7486, 0.1735], ["Ge", 0.7514, 0.5014, 0.1735], ["Si", 0.1236, 0.1264, 0.1301], ["Si", 0.3764, 0.3736, 0.1301], ["Si", 0.1236, 0.6264, 0.1301], ["Si", 0.3764, 0.8736, 0.1301], ["Si", 0.6236, 0.1264, 0.1301], ["Si", 0.8764, 0.3736, 0.1301], ["Si", 0.6236, 0.6264, 0.1301], ["Si", 0.8764, 0.8736, 0.1301], ["Si", 0.9878, 0.0088, 0.0877], ["Si", 0.2567, 0.2477, 0.0851], ["Si", 0.0021, 0.4972, 0.0865], ["Si", 0.2531, 0.7501, 0.0881], ["Si", 0.4989, 0.0011, 0.0857], ["Si", 0.7455, 0.2575, 0.0871], ["Si", 0.5062, 0.4938, 0.0881], ["Si", 0.7565, 0.745, 0.0894], ["Ge", 0.1285, 0.3725, 0.0408], ["Si", 0.389, 0.1338, 0.0385], ["Ge", 0.1158, 0.8778, 0.0487], ["Si", 0.3855, 0.6229, 0.0477], ["Ge", 0.605, 0.3558, 0.0394], ["Si", 0.8616, 0.1334, 0.0424], ["Ge", 0.6264, 0.8614, 0.0469], ["Si", 0.8791, 0.6266, 0.0448], ["Si", 0.0053, 0.2382, 0.9997], ["Ge", 0.2196, 0.0228, 0.0036], ["Si", 0.0294, 0.7277, 0.0054], ["Ge", 0.2623, 0.5147, 0.9979], ["Si", 0.4658, 0.2335, 0.9735], ["Ge", 0.728, 0.9977, 0.999], ["Si", 0.5131, 0.7314, 0.003], ["Ge", 0.7291, 0.5184, 0.0036], ["O", 0.1739, 0.093, 0.7453], ["La", 0.2595, 0.9896, 0.5155], ["La", 0.9855, 0.0798, 0.7157], ["Zr", 0.0267, 0.5652, 0.832], ["La", 0.3317, 0.9337, 0.7418], ["O", 0.8516, 0.3238, 0.6572], ["O", 0.6346, 0.3716, 0.6167], ["O", 0.0003, 0.7749, 0.9582], ["O", 0.6948, 0.5085, 0.713], ["O", 0.1689, 0.4886, 0.7945], ["O", 0.358, 0.9221, 0.5848], ["La", 0.8181, 0.7537, 0.5367], ["O", 0.3732, 0.1529, 0.9426], ["O", 0.8657, 0.9413, 0.7515], ["Zr", 0.422, 0.968, 0.9321], ["La", 0.2392, 0.3314, 0.9135], ["La", 0.1779, 0.5522, 0.7218], ["O", 0.0746, 0.0164, 0.5594], ["O", 0.6495, 0.21, 0.7012], ["Zr", 0.4051, 0.0913, 0.6125], ["O", 0.1447, 0.6393, 0.997], ["O", 0.7196, 0.0895, 0.8273], ["O", 0.1064, 0.1355, 0.9821], ["O", 0.5889, 0.0145, 0.9656], ["O", 0.3468, 0.1661, 0.5591], ["La", 0.7581, 0.5431, 0.6349], ["O", 0.5463, 0.609, 0.8648], ["O", 0.8939, 0.4297, 0.8067], ["O", 0.7193, 0.3779, 0.8727], ["O", 0.171, 0.3507, 0.6111], ["O", 0.6939, 0.5851, 0.5545], ["Zr", 0.9877, 0.3038, 0.6077], ["O", 0.3649, 0.2686, 0.7746], ["La", 0.2226, 0.8462, 0.6395], ["O", 0.9556, 0.2984, 0.9562], ["O", 0.5582, 0.4926, 0.481], ["O", 0.3681, 0.3691, 0.4538], ["O", 0.713, 0.863, 0.8782], ["O", 0.6984, 0.7221, 0.4756], ["O", 0.8284, 0.9766, 0.5376], ["La", 0.8132, 0.7501, 0.9257], ["O", 0.3392, 0.4521, 0.6921], ["Zr", 0.706, 0.2119, 0.641], ["La", 0.5505, 0.4621, 0.9197], ["La", 0.9222, 0.9778, 0.615], ["O", 0.3747, 0.5107, 0.5572], ["O", 0.1681, 0.6532, 0.859], ["O", 0.9798, 0.8959, 0.8778], ["O", 0.0387, 0.1579, 0.6473], ["La", 0.5475, 0.6865, 0.7267], ["O", 0.0321, 0.8894, 0.6717], ["O", 0.5046, 0.5276, 0.7761], ["Zr", 0.8846, 0.4004, 0.9042], ["La", 0.5092, 0.6542, 0.5235], ["O", 0.9749, 0.5641, 0.6941], ["O", 0.3994, 0.3791, 0.8703], ["O", 0.461, 0.9845, 0.4814], ["La", 0.6622, 0.007, 0.7321], ["O", 0.1259, 0.6205, 0.4542], ["O", 0.4905, 0.0171, 0.7832], ["O", 0.2658, 0.7467, 0.6973], ["O", 0.8996, 0.4592, 0.5866], ["La", 0.7064, 0.088, 0.9049], ["Zr", 0.8078, 0.2491, 0.8197], ["La", 0.626, 0.0301, 0.5312], ["La", 0.3569, 0.5755, 0.8263], ["O", 0.2849, 0.7832, 0.4847], ["O", 0.5914, 0.2547, 0.9459], ["O", 0.9319, 0.5056, 0.4827], ["O", 0.9236, 0.2041, 0.773], ["O", 0.3663, 0.8458, 0.8881], ["O", 0.5039, 0.9046, 0.698], ["O", 0.5894, 0.0744, 0.6052], ["La", 0.8789, 0.3982, 0.7277], ["O", 0.0947, 0.3463, 0.724], ["O", 0.4345, 0.8036, 0.9683], ["O", 0.5507, 0.6397, 0.6414], ["O", 0.6185, 0.8359, 0.5525], ["O", 0.1767, 0.1766, 0.8651], ["O", 0.4209, 0.2459, 0.6474], ["La", 0.8567, 0.8638, 0.8204], ["O", 0.3931, 0.7619, 0.784], ["O", 0.7804, 0.0393, 0.6634], ["O", 0.8902, 0.2138, 0.8787], ["O", 0.8082, 0.2162, 0.4856], ["La", 0.1533, 0.2627, 0.7943], ["O", 0.8257, 0.97, 0.9542], ["La", 0.0467, 0.0625, 0.907], ["O", 0.7151, 0.786, 0.6951], ["La", 0.2409, 0.3429, 0.5392], ["O", 0.0524, 0.4256, 0.881], ["O", 0.0315, 0.0295, 0.4738], ["O", 0.2322, 0.1941, 0.4806], ["La", 0.5176, 0.3601, 0.7305], ["O", 0.0287, 0.2761, 0.5419], ["La", 0.5264, 0.8521, 0.8365], ["La", 0.2076, 0.7386, 0.9231], ["O", 0.9618, 0.6884, 0.7882], ["O", 0.8741, 0.597, 0.8739], ["O", 0.6154, 0.6383, 0.98], ["La", 0.6192, 0.843, 0.6318], ["O", 0.8208, 0.7765, 0.6097], ["O", 0.871, 0.8658, 0.4492], ["O", 0.7829, 0.5015, 0.9496], ["O", 0.2328, 0.956, 0.9509], ["La", 0.489, 0.1981, 0.8273], ["La", 0.6956, 0.5438, 0.8166], ["La", 0.2264, 0.2432, 0.6794], ["O", 0.2894, 0.031, 0.6605], ["La", 0.9059, 0.7549, 0.7142], ["O", 0.6529, 0.3151, 0.7911], ["La", 0.436, 0.4605, 0.6239], ["La", 0.7928, 0.4169, 0.5261], ["O", 0.6315, 0.1071, 0.4511], ["Zr", 0.9538, 0.114, 0.5245], ["O", 0.2836, 0.5414, 0.9415], ["O", 0.8455, 0.1817, 0.5848], ["O", 0.5112, 0.0399, 0.8806], ["O", 0.6764, 0.7544, 0.789], ["O", 0.3987, 0.3668, 0.9713]]}, "structure_after_r2scan": {"lattice_angstrom": [[10.99, 0.0, 0.0], [0.0, 10.99, 0.0], [0.0, 0.0, 31.67]], "sites_fractional": [["Si", 0.9752, 0.9685, 0.4296], ["Si", 0.27, 0.2647, 0.4348], ["Si", 0.0092, 0.5364, 0.4388], ["Si", 0.2347, 0.723, 0.4399], ["Si", 0.5133, 0.0236, 0.4322], ["Si", 0.7435, 0.2074, 0.4362], ["Si", 0.4815, 0.4643, 0.4366], ["Si", 0.7607, 0.773, 0.4305], ["Ge", 0.1135, 0.3747, 0.3977], ["Si", 0.3768, 0.1323, 0.3896], ["Ge", 0.1289, 0.8621, 0.3929], ["Si", 0.3779, 0.618, 0.3957], ["Ge", 0.6297, 0.3617, 0.3952], ["Si", 0.8771, 0.1159, 0.3884], ["Ge", 0.6143, 0.8751, 0.3898], ["Si", 0.876, 0.632, 0.3907], ["Si", 0.9995, 0.2502, 0.3483], ["Ge", 0.2499, 0.999, 0.3481], ["Si", 0.0001, 0.749, 0.346], ["Ge", 0.2467, 0.4981, 0.3496], ["Si", 0.5035, 0.2499, 0.3463], ["Ge", 0.7458, 0.998, 0.3452], ["Si", 0.4931, 0.7433, 0.348], ["Ge", 0.7505, 0.4984, 0.349], ["Si", 0.1236, 0.1264, 0.3036], ["Si", 0.3764, 0.3736, 0.3036], ["Si", 0.1236, 0.6264, 0.3036], ["Si", 0.3764, 0.8736, 0.3036], ["Si", 0.6236, 0.1264, 0.3036], ["Si", 0.8764, 0.3736, 0.3036], ["Si", 0.6236, 0.6264, 0.3036], ["Si", 0.8764, 0.8736, 0.3036], ["Si", 0.9986, 0.0014, 0.2612], ["Si", 0.2514, 0.2486, 0.2612], ["Si", 0.9986, 0.5014, 0.2612], ["Si", 0.2514, 0.7486, 0.2612], ["Si", 0.4986, 0.0014, 0.2612], ["Si", 0.7514, 0.2486, 0.2612], ["Si", 0.4986, 0.5014, 0.2612], ["Si", 0.7514, 0.7486, 0.2612], ["Ge", 0.1236, 0.3736, 0.2178], ["Si", 0.3764, 0.1264, 0.2178], ["Ge", 0.1236, 0.8736, 0.2178], ["Si", 0.3764, 0.6264, 0.2178], ["Ge", 0.6236, 0.3736, 0.2178], ["Si", 0.8764, 0.1264, 0.2178], ["Ge", 0.6236, 0.8736, 0.2178], ["Si", 0.8764, 0.6264, 0.2178], ["Si", 0.9986, 0.2486, 0.1735], ["Ge", 0.2514, 0.0014, 0.1735], ["Si", 0.9986, 0.7486, 0.1735], ["Ge", 0.2514, 0.5014, 0.1735], ["Si", 0.4986, 0.2486, 0.1735], ["Ge", 0.7514, 0.0014, 0.1735], ["Si", 0.4986, 0.7486, 0.1735], ["Ge", 0.7514, 0.5014, 0.1735], ["Si", 0.1236, 0.1264, 0.1301], ["Si", 0.3764, 0.3736, 0.1301], ["Si", 0.1236, 0.6264, 0.1301], ["Si", 0.3764, 0.8736, 0.1301], ["Si", 0.6236, 0.1264, 0.1301], ["Si", 0.8764, 0.3736, 0.1301], ["Si", 0.6236, 0.6264, 0.1301], ["Si", 0.8764, 0.8736, 0.1301], ["Si", 0.9868, 0.0094, 0.0872], ["Si", 0.2565, 0.2485, 0.0845], ["Si", 0.0013, 0.4983, 0.0865], ["Si", 0.2496, 0.7528, 0.0876], ["Si", 0.4954, 0.0046, 0.0857], ["Si", 0.745, 0.258, 0.0867], ["Si", 0.505, 0.495, 0.0881], ["Si", 0.7538, 0.7472, 0.0896], ["Ge", 0.1262, 0.3727, 0.0404], ["Si", 0.3873, 0.1351, 0.036], ["Ge", 0.1112, 0.8786, 0.0468], ["Si", 0.3826, 0.6242, 0.0482], ["Ge", 0.6019, 0.3556, 0.0389], ["Si", 0.8602, 0.1342, 0.0413], ["Ge", 0.6191, 0.862, 0.0482], ["Si", 0.8755, 0.6274, 0.0449], ["Si", 0.0047, 0.2397, 0.9982], ["Ge", 0.2154, 0.024, 0.0024], ["Si", 0.0219, 0.7282, 0.0043], ["Ge", 0.256, 0.5204, 0.9993], ["Si", 0.4628, 0.2324, 0.9701], ["Ge", 0.7193, 0.9955, 0.0004], ["Si", 0.5094, 0.7314, 0.0031], ["Ge", 0.7262, 0.5162, 0.0044], ["O", 0.1726, 0.0965, 0.7416], ["La", 0.2605, 0.9954, 0.5128], ["La", 0.9819, 0.0911, 0.7117], ["Zr", 0.0271, 0.5679, 0.8313], ["La", 0.3373, 0.9385, 0.7397], ["O", 0.8632, 0.3099, 0.66], ["O", 0.6459, 0.3767, 0.6164], ["O", 0.9894, 0.7629, 0.9558], ["O", 0.6931, 0.5028, 0.7139], ["O", 0.1671, 0.4994, 0.792], ["O", 0.3495, 0.9307, 0.5804], ["La", 0.8197, 0.761, 0.5336], ["O", 0.3681, 0.1552, 0.9385], ["O", 0.8667, 0.949, 0.7505], ["Zr", 0.4214, 0.9687, 0.9317], ["La", 0.2381, 0.3466, 0.9133], ["La", 0.1878, 0.5583, 0.7187], ["O", 0.0767, 0.0269, 0.556], ["O", 0.642, 0.2115, 0.6987], ["Zr", 0.4094, 0.0966, 0.6078], ["O", 0.1417, 0.6444, 0.9976], ["O", 0.7399, 0.0745, 0.825], ["O", 0.1041, 0.1363, 0.9804], ["O", 0.5818, 0.0173, 0.9666], ["O", 0.3551, 0.1714, 0.554], ["La", 0.7617, 0.5616, 0.6346], ["O", 0.5522, 0.6179, 0.8653], ["O", 0.8905, 0.4309, 0.8057], ["O", 0.7193, 0.3812, 0.8708], ["O", 0.1739, 0.357, 0.6098], ["O", 0.7018, 0.5902, 0.5525], ["Zr", 0.9938, 0.3069, 0.6073], ["O", 0.3564, 0.2801, 0.7742], ["La", 0.2239, 0.8549, 0.6373], ["O", 0.9601, 0.3054, 0.955], ["O", 0.5513, 0.5023, 0.4792], ["O", 0.3662, 0.3735, 0.4514], ["O", 0.7201, 0.8589, 0.8777], ["O", 0.6945, 0.7304, 0.4736], ["O", 0.8316, 0.9857, 0.5348], ["La", 0.7947, 0.7372, 0.9284], ["O", 0.3506, 0.4587, 0.6908], ["Zr", 0.7118, 0.2146, 0.6399], ["La", 0.553, 0.4635, 0.9192], ["La", 0.9279, 0.9834, 0.6117], ["O", 0.3769, 0.5141, 0.5556], ["O", 0.1662, 0.6546, 0.8594], ["O", 0.004, 0.9252, 0.8723], ["O", 0.0533, 0.1567, 0.6434], ["La", 0.5555, 0.6918, 0.7261], ["O", 0.0358, 0.8972, 0.6702], ["O", 0.5111, 0.534, 0.7777], ["Zr", 0.8833, 0.403, 0.9027], ["La", 0.5115, 0.6626, 0.5228], ["O", 0.9834, 0.5755, 0.6933], ["O", 0.3981, 0.3945, 0.8706], ["O", 0.4631, 0.9864, 0.479], ["La", 0.6643, 0.0353, 0.7407], ["O", 0.1272, 0.6225, 0.452], ["O", 0.4841, 0.0258, 0.7854], ["O", 0.2743, 0.7551, 0.6951], ["O", 0.9065, 0.4645, 0.5899], ["La", 0.7131, 0.0786, 0.905], ["Zr", 0.8004, 0.2499, 0.8189], ["La", 0.6283, 0.0359, 0.5285], ["La", 0.3587, 0.5831, 0.8258], ["O", 0.2857, 0.7846, 0.4828], ["O", 0.5888, 0.2518, 0.9425], ["O", 0.933, 0.5121, 0.4819], ["O", 0.9083, 0.2134, 0.7685], ["O", 0.3653, 0.8475, 0.8876], ["O", 0.5302, 0.9067, 0.7035], ["O", 0.5927, 0.0807, 0.6025], ["La", 0.8849, 0.41, 0.7265], ["O", 0.1004, 0.352, 0.7203], ["O", 0.4331, 0.8032, 0.9675], ["O", 0.5526, 0.6497, 0.6354], ["O", 0.6205, 0.8441, 0.5517], ["O", 0.2108, 0.1895, 0.8575], ["O", 0.4188, 0.2533, 0.6403], ["La", 0.863, 0.8754, 0.8208], ["O", 0.3925, 0.767, 0.7833], ["O", 0.7831, 0.0387, 0.6611], ["O", 0.8913, 0.2171, 0.8771], ["O", 0.8037, 0.2237, 0.4841], ["La", 0.1492, 0.2719, 0.7903], ["O", 0.8103, 0.9505, 0.9564], ["La", 0.0722, 0.0828, 0.9004], ["O", 0.7317, 0.7489, 0.6862], ["La", 0.2449, 0.3496, 0.5378], ["O", 0.0525, 0.4226, 0.8783], ["O", 0.0319, 0.0343, 0.4713], ["O", 0.2289, 0.1995, 0.4784], ["La", 0.5213, 0.3644, 0.7324], ["O", 0.0259, 0.2867, 0.5406], ["La", 0.5283, 0.8562, 0.8358], ["La", 0.2026, 0.7439, 0.9228], ["O", 0.9551, 0.6917, 0.7902], ["O", 0.8742, 0.5944, 0.8752], ["O", 0.6137, 0.6391, 0.9803], ["La", 0.6301, 0.8553, 0.6327], ["O", 0.8295, 0.7865, 0.6053], ["O", 0.8703, 0.8699, 0.447], ["O", 0.7766, 0.4972, 0.9497], ["O", 0.2316, 0.9577, 0.9497], ["La", 0.4553, 0.202, 0.832], ["La", 0.7007, 0.5565, 0.8172], ["La", 0.2344, 0.245, 0.6768], ["O", 0.3107, 0.0305, 0.66], ["La", 0.9139, 0.7649, 0.7144], ["O", 0.6368, 0.2912, 0.7924], ["La", 0.4465, 0.4657, 0.6218], ["La", 0.8032, 0.418, 0.529], ["O", 0.6317, 0.1102, 0.448], ["Zr", 0.9556, 0.1222, 0.5217], ["O", 0.2767, 0.5458, 0.9429], ["O", 0.848, 0.1893, 0.5835], ["O", 0.5174, 0.037, 0.8809], ["O", 0.6773, 0.7624, 0.7865], ["O", 0.3995, 0.3681, 0.969]]}, "definitions": "The barrier for holes is the channel's valence edge less the insulator's, and that for electrons is the insulator's conduction edge less the channel's. By our own rule, the glass's valence edge passes over one filled level for every 20 anions, which in oxides usually puts it 0.2 to 0.7 eV under the highest, and with nitrogen can put it further. Its conduction edge passes over up to as many empty levels that are spread over fewer than ten atoms.", "run_times": ["r²SCAN and HSE06 on the channel's crystal in our DFT code (8 atoms): 120 s on 16 vCPUs (Intel Xeon).", "melt, quench and vibrations of the glass with PET-MAD, 6 runs (91 atoms): 1,679 to 1,784 s each on 4 vCPUs (AMD EPYC).", "r²SCAN relaxation of the glass in our DFT code, 6 runs (91 atoms): 136 to 759 s each on 16 vCPUs (AMD EPYC, Intel Xeon).", "levels of the glass in our DFT code, once with HSE06 and twice with dielectric-dependent PBE0, 6 runs (91 atoms): 269 to 463 s each on 16 vCPUs (AMD EPYC, Intel Xeon).", "melt and quench of the insulator on the channel with PET-MAD, 10 runs (208 atoms): 804 to 1,732 s each on 16 vCPUs (AMD EPYC, Intel Xeon).", "r²SCAN relaxation of the stack in our DFT code, 10 runs (208 atoms): 160 to 319 s each on 16 vCPUs (AMD EPYC, Intel Xeon)."]}